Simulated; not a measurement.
{"formula": "BaCaN", "space_group": "R3m", "property": "relaxed structure and formation energy", "method": {"name": "r²SCAN+rVV10", "program": "dft", "known_error": "On layered crystals in our tests, it missed measured formation enthalpies by 0.08 eV per atom and volumes by 1.9% on average. Its competing phases and elements may have used any of our builds. Put on one zero, their energies agreed within 0.13 meV per atom in nine of ten, but about one magnetic run in fifty ended in another state."}, "notes": ["A learned potential took the relaxation's first steps, and DFT finished it. No distortion of lower symmetry was looked for, except any that an order of spins or orbitals brings, so the crystal may be unstable against one.", "The hull is built from a list of measured and predicted phases of these elements, in the same method. Most of those were relaxed by a learned potential and then loosely by DFT, which in a few left the potential's cell as it was.", "The states at the Fermi level are averaged over about 0.1 eV.", "The formation energy is relative to bcc Ba, fcc Ca and N₂ molecules.", "Our list of phases has no other structure of this formula, so none was compared."], "structure": {"cell": {"a": 3.76, "c": 21.017}, "sites": [["Ba", "3a", 0, 0, 0], ["Ca", "3a", 0, 0, 0.4647], ["N", "3a", 0, 0, 0.7399]], "relaxed_in": "r²SCAN+rVV10", "before_relaxation": {"source": "a calculated one from the Open Quantum Materials Database", "space_group": "R3m", "cell": {"a": 3.791, "c": 20.482}, "sites": [["Ba", "3a", 0, 0, 0], ["Ca", "3a", 0, 0, 0.4695], ["N", "3a", 0, 0, 0.744]]}}, "values": {"formation_energy_eV_per_atom": -0.735, "energy_above_hull_meV_per_atom": 49, "cohesive_energy_eV_per_atom": 3.81, "band_gap_eV": 0.0, "states_at_fermi_level_per_eV_per_atom": 0.33, "unenhanced_sommerfeld_coefficient_mJ_per_K2_per_mol_of_atoms": 0.79, "density_g_per_cm3": 3.71, "volume_Å3_per_atom": 28.59, "magnetic_order": "none", "dimensions_of_bonding": 2, "is_polar": true, "nearest_neighbours_Å": {"Ca–N": 2.49, "Ba–N": 2.66}, "neighbours": {"Ba": "3 N at 2.66 Å [BaN₃, with angles of 90°]", "Ca": "3 N at 2.49 Å [CaN₃, with angles of 98°]", "N": "3 Ca at 2.49 Å and 3 Ba at 2.66 Å [NCa₃Ba₃ octahedron, angles 86 to 98°]"}, "shortest_distances_of_other_pairs_Å": {"Ba–Ca": 3.51, "Ba–Ba": 3.76, "Ca–Ca": 3.76}, "lowest_mixture_of_other_formulas": [{"formula": "Ba2N", "space_group": "R-3m", "share_of_atoms": 0.5, "formation_energy_eV_per_atom": -0.637, "structure_is_from": "the Materials Project"}, {"formula": "Ca2N", "space_group": "R-3m", "share_of_atoms": 0.5, "formation_energy_eV_per_atom": -0.931, "structure_is_from": "the Materials Project"}], "energy_above_that_mixture_meV_per_atom": 49}, "notes_on_the_results": {"notes": ["Through its 3 N, Ba shares edges with 3 Ca, and corners with 6 Ba (Ba–N–Ba 90°) and 3 Ca. Through its 3 N, Ca shares edges with 3 Ba, and corners with 3 Ba and 6 Ca (Ca–N–Ca 98°).", "The strongest bonds, judged by their lengths, form layers, and the shortest contact between those is Ba–Ca at 4.77 Å.", "No moments survive from a start with parallel spins."]}, "run_times": {"relaxation_and_ground_state": ["The learned potential PET-MAD, first guess at the structure, which DFT may not use (3 atoms): 12 s on 4 vCPUs (AMD EPYC).", "r²SCAN+rVV10 single point, 3 runs (3 atoms): from 7 s (400 k-points, light settings) to 10 s (400 k-points, spin-polarised, light settings) on 4 vCPUs (AMD EPYC), summing to 25 s.", "r²SCAN+rVV10 relaxation (3 atoms, 500 k-points, 5 steps): 14 s on 4 vCPUs (AMD EPYC).", "r²SCAN+rVV10 relaxation (3 atoms, 2,916 k-points, 5 steps): 18 s on 16 vCPUs (AMD EPYC).", "r²SCAN+rVV10 single point with band energies (3 atoms, 578 k-points, bands at 300 k-points): 24 s on 4 vCPUs (AMD EPYC).", "Together these used 9.8 vCPU-minutes."]}}